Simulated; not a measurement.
{"formula": "FeGa2Se4", "space_group": "P-42m", "property": "band gap", "method": {"name": "HSE06, without phonons or spin–orbit coupling", "program": "dft", "known_error": "In our tests on 44 magnetic insulators of 3d metals, HSE06 missed the measured gap, mostly an edge of absorption, by 0.7 eV on average, and was usually too wide."}, "notes": ["Whether the gap is direct is judged in the zone of the magnetic cell, which is twice as large as the crystal's primitive cell and folds its bands.", "HSE06 can open a false gap in a magnetic chalcogenide, pnictide or intermetallic compound of V, Cr, Fe, Co or Ni that is really a metal, or make a real gap far too wide: in one of our tests three times the measured one.", "The remaining notes are on the crystal's structure and ground state.", "r²SCAN can choose the wrong magnetic order, or give one to a crystal that really has none."], "values": {"band_gap_eV": 2.09, "gap_type": "direct", "least_direct_gap_eV": 2.09}, "structure": {"cell": {"a": 5.442, "c": 5.73}, "sites": [["Fe", "1a", 0, 0, 0], ["Ga", "2f", 0.5, 0, 0.5], ["Se", "4n", 0.2619, 0.2619, 0.2418]], "relaxed_in": "r²SCAN", "starting_structure": "a calculated one from the Materials Project"}, "ground_state": {"method": "r²SCAN", "program": "dft", "energy_above_hull_meV_per_atom": 3, "band_gap_eV": 0.61, "magnetic_order": "antiferromagnetic"}, "run_times": {"this_property": ["HSE06 single point with band energies (14 atoms, 36 k-points, bands at 3 k-points, spin-polarised): 5.4 min on 16 vCPUs (AMD EPYC)."]}}